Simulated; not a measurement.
{"step": "Mo((CH3)3CN)2(N(CH3)2)2(NH)* + H* → Mo((CH3)3CN)2(N(CH3)2)(NH)* + HN(CH3)2*", "face": "β-Mo₂N(001)", "about": "Part of a network of reactions for the thermal atomic layer deposition of Mo2N on itself. The slab was cut from the crystal at rev-vdW-DF2's lattice (a = 4.244, c = 7.987 Å), and is 10.3 Å thick, with its lowest 67% of atoms held and Mo and N outermost. In rev-vdW-DF2 it had the lowest surface energy of 12 endings with the film's own formula, of 8 low-index faces that aren't polar, each in its smallest cell. In rev-vdW-DF2's tests of this slab with Cl, CO and an adatom, a finer k-mesh than the energies' moved an energy of adsorption by up to 0.03 eV (1.3%), a wider cell (where the site was the same) by 0.01 eV (0.4%), and more held layers by 0.01 eV (0.6%), where the percentages are of those energies' mean size. In rev-vdW-DF2 3.5% of the bulk crystal's phonon modes are imaginary, down to 125i cm⁻¹, so it may distort, though this slab didn't. By that functional's static energies this ending would take up more N wherever the film is stable, so a lone fragment here binds to a face that would probably be partly covered. Vibrations are taken on a rigid slab, so by the reduced mass the stretch of a bond to one of its N, other than H's, can be a quarter or more too low. The film is taken to be this form of the crystal, though it may grow in another, or be amorphous.", "method": "Plane-wave PAW DFT in our DFT code. rev-vdW-DF2 made the structures and vibrations, from starts that learned potentials proposed, and r²SCAN+rVV10, optB88-vdW and RPBE are single points on those structures. optB88-vdW is close kin to rev-vdW-DF2, so their agreement shows little, and RPBE has no dispersion, so it binds large fragments too weakly. A star marks what is adsorbed. Each fragment is alone in its cell on a clean face, where a film that grows is crowded and rough. Energies are electronic, with no zero-point energy unless they say so. The slab is Mo108N54, with its lowest 108 atoms held, in a cell of 1.62 nm² by 30 Å, with a dipole correction. Its k-mesh is 2×2 shifted for structures and 2×2 shifted for energies, which are extrapolated from a Gaussian smearing of 0.2 eV. Each energy had a search for lower electronic states. rev-vdW-DF2's also tested for a magnet, and the other methods have spin only where it found one. Wavenumbers are with the slab held still, so by the reduced mass the stretch of a bond to one of its atoms is too low, by up to about half where that atom is much the lighter. Reactants and products are each at their lowest found, and apart, from runs that aren't among those timed here. Atoms count as bonded within 1.22 times the sum of their covalent radii plus 0.1 Å, and hollows of different stacking aren't told apart.", "search": "The learned potential PET-MAD began 18 scans and 40 guesses with the bonds half made, and refined the lowest, which it also tried at 24 other places. Another learned potential climbed from 32 copies of the lowest tops. DFT tried 3 of the lowest paths, and a lower one may exist. Moves between sites and conformers are taken to be faster than the step. One calculator jumped between all these structures, which is the likely cause of any warning on its trajectory's energy.", "known_errors": ["Against 15 barriers of small molecules on Ru, Rh, Ir and NiAl, derived from measurements (three are those of functionals that match molecular beams, one of them RPBE), the mean absolute error was 0.41 eV (46% of the mean size) in rev-vdW-DF2, 0.50 (55%) in r²SCAN+rVV10, 0.35 (39%) in optB88-vdW and 0.16 (18%) in RPBE. On average rev-vdW-DF2 put the 7 from the gas 0.56 eV (77%) too low, the 5 splittings on the surface 0.29 eV (31%) too low and the 3 recombinations 0.28 eV (22%) too high. In rev-vdW-DF2, 29 differences between them of over 0.2 eV (0.87 on average) were 58% off, and 86% had the right sign. So rev-vdW-DF2 missed our pass mark (0.2 eV and 25%, with differences under 50% off and 85% right in sign). RPBE met it. Trends between faces are barely tested. No measured case had a halogen, a precursor or a large ligand, or was on Mo or a silicide.", "In all 26 whole reactions that were checked against tabulated enthalpies (of metal halides, carbonyls and RuO₄), all four methods put the way from the gaseous precursor to the film too far uphill, by a mean 1.6 to 1.9 eV a molecule (47% to 57% of the mean size). Their spread doesn't show this error, and how it's shared among the steps is unknown.", "A random 162 steps were searched again on PET-MAD alone, about three times as hard and from another seed. In rev-vdW-DF2 its top was over 0.1 eV lower (about 14% of a typical barrier) in 24, and that much higher in 11. Only 10 of the lower ones were converged saddles that lead to the products, and those were at most 0.5 eV lower.", "As a test of the program alone, VASP made r²SCAN+rVV10 single points on the same structures for 1099 steps of smaller fragments without spin. Its barriers differed from our DFT code's by a mean 0.004 eV (0.6% of their mean size), and by at most 0.03."], "outcome": "The top is a saddle that was converged on DFT's forces, with a negative curvature along its mode. DFT relaxations from its two sides gave the structures before and after it. Those could stop at 0.05 eV/Å, so either may be a shelf and no true minimum.", "top_above_the_reactants_eV": {"rev-vdW-DF2": 1.62, "r²SCAN+rVV10": 1.84, "optB88-vdW": 1.64, "RPBE": 1.52, "range": "0.32 eV, 19% of their mean size (0.22 eV without RPBE)"}, "reaction_energy_eV": {"rev-vdW-DF2": -1.53, "r²SCAN+rVV10": -1.53, "optB88-vdW": -1.51, "RPBE": -1.5, "range": "0.03 eV, 2% of their mean size (0.02 eV without RPBE)", "signs": "agree"}, "rates": {"about": "By transition-state theory, at kT/h over the highest in free energy of the top and the two sides, with no tunnelling, diffusion or count of equivalent paths. Where two fragments meet, a constant is per site, and is to be multiplied by both coverages. The adsorbate's atoms vibrate harmonically on a rigid slab, with imaginary modes and those under 50 cm⁻¹ raised to that, which understates the entropy of what is loosely bound.", "°C": [200, 300, 400], "forward": {"rev-vdW-DF2_zero_point_change_to_the_top_eV": 0.03, "rev-vdW-DF2_prefactor_over_the_top_at_300_°C_per_s": "3.1e+13", "log10_rate_constant_per_s": {"rev-vdW-DF2": [-4.1, -1.0, 1.2], "r²SCAN+rVV10": [-6.4, -2.9, -0.4], "optB88-vdW": [-4.3, -1.1, 1.1], "RPBE": [-3.0, -0.1, 2.0], "range": [3.4, 2.8, 2.4], "range_without_RPBE": [2.3, 1.9, 1.6]}}, "backward": {"rev-vdW-DF2_zero_point_change_to_the_top_eV": -0.13, "rev-vdW-DF2_prefactor_over_the_top_at_300_°C_per_s": "4.7e+12", "log10_rate_constant_per_s": {"rev-vdW-DF2": [-19.6, -13.9, -9.9], "r²SCAN+rVV10": [-21.9, -15.8, -11.6], "optB88-vdW": [-19.5, -13.8, -9.8], "RPBE": [-18.2, -12.8, -8.9], "range": [3.7, 3.0, 2.7], "range_without_RPBE": [2.4, 2.0, 1.8]}}}, "in_rev-vdW-DF2": {"apart": {"Mo((CH3)3CN)2(N(CH3)2)2(NH)*": "Mo to 4 Mo and 1 N; N to 1 Mo (×4)", "H*": "H to 4 Mo", "Mo((CH3)3CN)2(N(CH3)2)(NH)*": "Mo to 4 Mo; N to 1 Mo (×4)", "HN(CH3)2*": "N to 1 Mo"}, "along_the_path": {"before": {"eV_against_the_top_on_the_structures_mesh": -1.54, "parting_Mo1–N34_Å": 2.24, "forming_N34–H50_Å": 2.9, "bonded": "Mo to 4 Mo; H to 1 Mo; N to 1 Mo (×4); H to 5 Mo"}, "top": {"eV_against_the_top_on_the_structures_mesh": 0.0, "parting_Mo1–N34_Å": 2.44, "forming_N34–H50_Å": 1.33, "bonded": "Mo to 4 Mo; H to 1 Mo (×2); N to 1 Mo (×4)"}, "after": {"eV_against_the_top_on_the_structures_mesh": -0.79, "parting_Mo1–N34_Å": 3.87, "forming_N34–H50_Å": 1.04, "bonded": "Mo to 3 Mo; H to 1 Mo; N to 1 Mo (×4)"}}, "at_the_top": {"bonds_to_the_slab_Å": {"Mo1–Mo(s)": [3.22, 3.23, 3.34, 3.35], "H13–Mo(s)": [2.13], "N15–Mo(s)": [2.09], "N34–Mo(s)": [2.4], "N43–Mo(s)": [2.22], "N48–Mo(s)": [2.0], "H50–Mo(s)": [1.82]}, "own_bonds_Å": {"C2–C6": 1.54, "C6–C7": 1.54, "C6–C11": 1.55, "Mo1–N15": 2.02, "C6–N15": 1.49, "C16–C20": 1.54, "C20–C21": 1.54, "C20–C25": 1.54, "Mo1–N29": 1.76, "C20–N29": 1.45, "Mo1–N34": 2.44, "C30–N34": 1.48, "N34–C35": 1.48, "Mo1–N43": 2.19, "C39–N43": 1.47, "N43–C44": 1.47, "Mo1–N48": 1.98, "N34–H50": 1.33}, "bader_charge_e": -1.11, "bader_charges_e": {"Mo1": 1.98, "C2": 0.02, "C6": 0.36, "C7": 0.02, "C11": -0.04, "N15": -1.12, "C16": 0.03, "C20": 0.38, "C21": 0.03, "C25": 0.03, "N29": -0.99, "C30": 0.29, "N34": -1.0, "C35": 0.29, "C39": 0.31, "N43": -1.08, "C44": 0.3, "N48": -1.17}, "work_function_eV": {"clean": 4.16, "with_it": 3.04}, "d_band_centre_of_the_bonded_atoms_when_clean_eV": -0.32, "largest_move_of_a_slab_atom_Å": 0.16, "wavenumbers_cm-1": "1033i 46 53 60 75 90 95 97 100 128 137 152 156 170 186 189 197 205 208 219 225 233 246 254 264 265 271 273 277 288 293 303 315 321 326 326 357 366 369 376 400 411 453 471 471 475 494 501 503 528 549 554 582 601 758 784 792 856 859 864 872 885 894 894 912 921 928 963 998 1006 1008 1008 1009 1055 1077 1105 1107 1110 1112 1113 1126 1165 1179 1182 1186 1188 1189 1190 1265 1285 1338 1339 1348 1353 1367 1370 1373 1392 1394 1403 1407 1412 1417 1419 1420 1425 1428 1431 1432 1435 1435 1438 1439 1446 1449 1456 1465 1497 1678 2676 2765 2807 2828 2853 2878 2910 2922 2942 2948 2953 2953 2961 2969 2989 3001 3010 3010 3015 3020 3021 3025 3031 3039 3050 3052 3053 3055 3081 3112 3349", "structure_Å": "Mo1 0.00 0.00 2.29; C2 -2.77 -0.29 4.28; H3 -2.15 0.54 4.65; H4 -2.20 -1.22 4.40; H5 -3.67 -0.35 4.90; C6 -3.16 -0.06 2.81; C7 -4.02 1.22 2.78; H8 -3.46 2.11 3.06; H9 -4.89 1.12 3.44; H10 -4.45 1.34 1.76; C11 -4.11 -1.22 2.41; H12 -3.61 -2.19 2.30; H13 -4.64 -0.89 1.48; H14 -4.92 -1.35 3.16; N15 -1.98 0.02 1.90; C16 0.31 1.15 6.19; H17 0.66 2.09 5.75; H18 -0.79 1.17 6.25; H19 0.70 1.09 7.22; C20 0.79 -0.07 5.38; C21 2.33 -0.08 5.31; H22 2.75 -0.14 6.32; H23 2.68 -0.95 4.74; H24 2.70 0.83 4.83; C25 0.29 -1.35 6.08; H26 0.70 -1.40 7.10; H27 -0.80 -1.36 6.15; H28 0.62 -2.25 5.54; N29 0.27 0.00 4.03; C30 1.40 2.87 2.83; H31 2.26 2.38 2.34; H32 1.51 3.97 2.74; H33 1.39 2.60 3.89; N34 0.14 2.43 2.19; C35 -0.99 3.04 2.91; H36 -1.10 2.59 3.90; H37 -1.91 2.87 2.32; H38 -0.84 4.13 3.02; C39 1.39 -2.76 2.56; H40 1.35 -2.81 3.66; H41 2.26 -2.18 2.26; H42 1.50 -3.81 2.19; N43 0.15 -2.17 2.03; C44 -0.95 -2.97 2.60; H45 -0.93 -2.93 3.71; H46 -1.91 -2.59 2.25; H47 -0.84 -4.03 2.30; N48 1.89 0.09 1.72; H49 2.68 0.19 2.37; H50 0.17 3.36 1.23; Mo(s) -2.05 0.06 -0.19; Mo(s) 2.16 0.07 -0.25; Mo(s) 0.08 -2.06 -0.19; Mo(s) 0.06 2.24 -0.20; Mo(s) -4.23 -2.06 -0.25"}}, "notes": ["Whatever has over nine atoms other than H is in a wider cell than the rest. Each energy is taken against its own cell's clean slab."], "doubts": ["Some of these results are doubtful; see the notes after them."], "notes_on_the_results": {"doubts": ["Mo((CH3)3CN)2(N(CH3)2)(NH)* had the program's warning on its electronic state: density in vacuum."]}, "run_times": ["a search for a fragment's poses with the learned potential PET-MAD (211 atoms): 3,140 s on 16 vCPUs (AMD EPYC).", "a search for a step's saddles with the learned potential PET-MAD (212 atoms): 6,515 s on 16 vCPUs (Intel Xeon).", "rev-vdW-DF2 search for a saddle and its ends in our DFT code, with the learned potential PET-MAD choosing the steps, 2 runs (212 atoms): 4,501 to 5,479 s each on 16 vCPUs (AMD EPYC, Intel Xeon).", "rev-vdW-DF2 relaxation of a slab in our DFT code (162 atoms): 446 s on 16 vCPUs (Intel Xeon).", "rev-vdW-DF2 single point on a slab in our DFT code, with a search for lower electronic states, 3 runs (162 to 212 atoms): 199 to 2,540 s each on 16 vCPUs (AMD EPYC, Intel Xeon).", "r²SCAN+rVV10 single point on a slab in our DFT code, with a search for lower electronic states, 2 runs (162 to 212 atoms): 316 to 519 s each on 16 vCPUs (AMD EPYC, Intel Xeon).", "optB88-vdW single point on a slab in our DFT code, with a search for lower electronic states, 2 runs (162 to 212 atoms): 121 to 276 s each on 16 vCPUs (AMD EPYC, Intel Xeon).", "RPBE single point on a slab in our DFT code, with a search for lower electronic states, 2 runs (162 to 212 atoms): 101 to 270 s each on 16 vCPUs (Intel Xeon).", "searches for saddles and their ends with a learned potential, and not DFT (212 atoms): 30 s on one shared H100.", "rev-vdW-DF2 force constants of an adsorbate by finite differences in our DFT code, 9 runs (212 atoms): 1,488 to 9,050 s each on 16 vCPUs (AMD EPYC, Intel Xeon)."]}